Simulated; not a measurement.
{"formula": "BaPtSi4", "space_group": "C2/m", "property": "plasma frequency and Fermi velocity", "method": {"name": "r²SCAN", "program": "The DFT code and BoltzTraP2 26.3.1", "known_error": "In our tests on 28 metals, its plasma frequencies missed the measured ones by 13% in the median and were mostly too high, most of all in the magnets Fe and FeSn, at 1.7 and 2.6 times the measured."}, "notes": ["BoltzTraP2 interpolated the bands from 5014 irreducible k-points. The sums over the Fermi surface are at 300 K, without spin–orbit coupling. The plasma frequency is Drude's, unscreened. All electrons are taken to have one mean free path λ, which isn't calculated. Correlations that make electrons heavier are left out."], "values": {"plasma_frequency_eV": 2.56, "rms_fermi_velocity_1e5_m_per_s": 5.44, "resistivity_times_mean_free_path_1e-16_ohm_m2": 43.7, "lowest_plasma_frequency_eV": 1.84, "highest_plasma_frequency_eV": 2.89, "resistivity_times_mean_free_path_along_best_axis_1e-16_ohm_m2": 35.1, "resistivity_times_mean_free_path_along_worst_axis_1e-16_ohm_m2": 76.6}, "structure": {"cell": {"a": 10.644, "b": 6.06, "c": 8.643, "beta": 119.47}, "sites": [["Ba", "4i", 0.1802, 0, 0.7771], ["Pt", "4i", 0.4704, 0, 0.201], ["Si", "4g", 0, 0.2419, 0], ["Si", "4i", 0.2195, 0, 0.1883], ["Si", "8j", 0.1379, 0.2065, 0.3714]], "relaxed_in": "r²SCAN", "starting_structure": "a calculated one from the Alexandria database"}, "ground_state": {"method": "r²SCAN", "program": "dft", "energy_above_hull_meV_per_atom": 110, "magnetic_order": "none"}, "notes_on_the_results": {"notes": ["The plasma frequency is 2.89 eV at 18° from the normal to the ab plane, 2.81 along b and 1.84 at 18° from a, with a root mean square of 2.56. On their own k-mesh, these sums have 0.17 states per eV and atom at the Fermi level.", "The resistivity times λ is 35.1 × 10⁻¹⁶ Ω m² along b, 36.8 at 20° from the normal to the ab plane and 76.6 at 20° from a, with a harmonic mean of 43.7."]}, "run_times": {"this_property": ["r²SCAN single point with band energies, 12 runs (12 atoms, 196 k-points): from 8 s (bands at 93 k-points) to 53 s (bands at 1,671 k-points) on 16 vCPUs, summing to 6.2 min.", "BoltzTraP2, band interpolation and Boltzmann transport, 4 runs (12 atoms, 4 bands): from 3 s (93 irreducible k-points) to 18 s (1,904 irreducible k-points) on 4 vCPUs (AMD EPYC), summing to 30 s.", "BoltzTraP2, band interpolation and Boltzmann transport (12 atoms, 4 bands, 5,014 irreducible k-points): 65 s on 32 vCPUs (Intel Xeon).", "Together these used 2.3 vCPU-hours."]}}